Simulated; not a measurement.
{"formula": "Rb3BiV2O8", "space_group": "P-3m1", "property": "electric field gradients and quadrupole couplings", "method": {"name": "r²SCAN", "program": "dft", "known_error": "In our tests on 74 crystals, 83 quadrupole couplings of various elements lay typically 10% from the measured ones, and within 25% four times in five, though small ones can be far off."}, "notes": ["The gradients are for atoms at rest. Vzz is the tensor's principal value of largest size. A coupling is the size of eQVzz/h, for the isotope's tabulated quadrupole moment Q (Stone, IAEA, INDC(NDS)-0833, 2021, and for Bi arXiv:2503.19488). A site's number counts its element's sites in the structure's order. The gradients are calculated with harder PAW data than usual, which can change the gradients at elements other than Bi by about a tenth.", "Spin–orbit coupling is left out, which can move the gradients at and beside Bi. In our tests it moved some heavy elements' by next to nothing, and Bi's in Bi₂Se₃ by over half.", "The remaining notes are on the crystal's structure and ground state.", "With spin–orbit coupling a gap in r²SCAN is usually too narrow, so it needn't be nearer the real one than the gap without."], "structure": {"cell": {"a": 6.068, "c": 7.873}, "sites": [["Rb", "1a", 0, 0, 0], ["Rb", "2d", "1/3", "2/3", 0.3076], ["Bi", "1b", 0, 0, 0.5], ["V", "2d", "1/3", "2/3", 0.7531], ["O", "2d", "1/3", "2/3", 0.9621], ["O", "6i", 0.1776, 0.8224, 0.6782]], "relaxed_in": "r²SCAN", "starting_structure": "a calculated one, made by putting other elements into a structure from the Materials Project or the Crystallography Open Database and relaxing it with the learned potential PET-OMat"}, "values": {"sites": {"Rb1": {"Vzz_1e21_V_per_m2": -2.95, "asymmetry": 0.0, "isotope": "87Rb", "quadrupole_coupling_size_MHz": 9.51, "highest_NQR_line_MHz": 4.76}, "Rb2": {"Vzz_1e21_V_per_m2": 0.24, "asymmetry": 0.0, "isotope": "87Rb", "quadrupole_coupling_size_MHz": 0.787, "highest_NQR_line_MHz": 0.393}, "Bi": {"Vzz_1e21_V_per_m2": 1.97, "asymmetry": 0.0, "Vzz_axis": "along c", "isotope": "209Bi", "quadrupole_coupling_size_MHz": 20.1, "highest_NQR_line_MHz": 3.36}, "V": {"Vzz_1e21_V_per_m2": -2.44, "asymmetry": 0.0, "isotope": "51V", "quadrupole_coupling_size_MHz": 3.07, "highest_NQR_line_MHz": 0.658}, "O1": {"Vzz_1e21_V_per_m2": 0.34, "asymmetry": 0.0, "isotope": "17O", "quadrupole_coupling_size_MHz": 0.212, "highest_NQR_line_MHz": 0.063}, "O2": {"Vzz_1e21_V_per_m2": 4.36, "asymmetry": 0.42, "isotope": "17O", "quadrupole_coupling_size_MHz": 2.7, "highest_NQR_line_MHz": 0.785}}}, "ground_state": {"method": "r²SCAN", "program": "dft", "energy_above_hull_meV_per_atom": 0, "magnetic_order": "none"}, "notes_on_the_results": {"notes": ["By Löwdin's projections, Bi's p orbital along the axis of Vzz holds 0.51 electrons, and the two across it 0.51 each on average. These counts move charge from anions to cations, so they compare only between sites with like neighbours, and to about 0.03 electron. In our tests an imbalance of under 0.2 electron followed the gradient poorly.", "The remaining notes are on the crystal's structure and ground state.", "Without spin–orbit coupling, a wide gap in r²SCAN of an oxide of Bi is typically within about 10% of the measured edge of absorption."]}, "run_times": {"this_property": ["r²SCAN single point with electric field gradients (14 atoms, 144 k-points, 800 eV cutoff): 45 s on 4 vCPUs (Intel Xeon).", "r²SCAN single point (14 atoms, 144 k-points): 21 s on 4 vCPUs (Intel Xeon).", "Together these used 4.4 vCPU-minutes."]}}